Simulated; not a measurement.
{"formula": "GdAl", "space_group": "Cmcm", "property": "magnetic ground state among collinear orders", "method": {"name": "r²SCAN", "program": "dft", "known_error": "On compounds whose moments are Gd's in our tests, it told rightly whether a magnet has a net moment or is an antiferromagnet in 74 of 88, and gave a net moment to 14 of the 68 antiferromagnets. Its competing phases and elements may have used any of our builds. Put on one zero, their energies agreed within 0.13 meV per atom in nine of ten, but about one magnetic run in fifty ended in another state."}, "notes": ["The moments are spins alone, and a site's is that within a sphere whose radius is about 0.4 of its atom's shortest bond.", "r²SCAN can choose the wrong magnetic order in a metal."], "caution": "Some of these results are doubtful; see the notes after them.", "structure": {"cell": {"a": 9.095, "b": 7.504, "c": 5.607}, "sites": [["Gd", "8g", 0.1833, 0.3473, 0.25], ["Al", "4a", 0, 0, 0], ["Al", "4c", 0, 0.6945, 0.25]], "relaxed_in": "r²SCAN", "starting_structure": "a calculated one from the Materials Project"}, "values": {"magnetic_order": "antiferromagnetic", "kind_of_order_is_decided_in_this_method": true, "net_moment_μB_per_formula_unit": 0.0, "site_moments_μB": {"Gd": [7.31, -7.31]}, "list_of_orders": [{"order": "the ground state's order (spins opposed in none of the Gd–Gd pairs at 3.37 Å, all at 3.40 Å, none at 3.61 Å and none at 3.93 Å)", "energy_meV_per_magnetic_atom": -23}, {"order": "spins opposed in all of the Gd–Gd pairs at 3.37 Å, all at 3.40 Å, none at 3.61 Å and all at 3.93 Å", "energy_meV_per_magnetic_atom": -7.1}, {"order": "spins opposed in half of the Gd–Gd pairs at 3.37 Å, none at 3.40 Å, half at 3.61 Å and all at 3.93 Å", "energy_meV_per_magnetic_atom": -4.3}, {"order": "spins opposed in none of the Gd–Gd pairs at 3.37 Å, none at 3.40 Å, all at 3.61 Å and all at 3.93 Å", "energy_meV_per_magnetic_atom": -2.2}, {"order": "parallel spins", "energy_meV_per_magnetic_atom": 0}]}, "ground_state": {"method": "r²SCAN", "program": "dft", "energy_above_hull_meV_per_atom": 30}, "notes_on_the_results": {"notes": ["By their coarse meshes of k-points, the list's energies can be several meV off.", "Another structure of this formula, in space group Cmcm too but with its atoms arranged differently, lies 8 meV per atom below the crystal.", "Spins are opposed in all of the Gd–Gd pairs at 3.33 Å and in none at 3.39 Å. The spins form (100) layers 1.2 to 3.3 Å apart, two up and two down.", "This is the lowest state found from 13 collinear starts. The list's distances and energies, per Gd, are from rougher runs with fewer k-points, on the structure relaxed from parallel spins. With the two compared states relaxed and with the full k-points, this state lies 27 meV per Gd below parallel spins. The list leaves out further states, from +0.2 up."]}}